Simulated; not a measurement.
{"material": "CoAl(110) on OsB₂(210) (ruthenium diboride structure)", "family": "metal films on borides", "design": {"metal": "CoAl(110)", "substrate": "OsB2(210)"}, "interface": "CoAl(110) on OsB₂(210) (ruthenium diboride structure)", "metal_structure": "caesium chloride", "model": "A clean film on a clean face, at 0 K. It is strained to a common cell with at least six of its atoms to a layer, and never to a smaller one or a multiple of that, even where the two lattices match, so it usually meets the face at many different sites. The work of adhesion is the work to part them, or twice the metal's surface energy if that is less. The contact angle follows from it by the Young–Dupré equation.", "method": "r²SCAN+rVV10 with PAW at 450 eV, in the DFT code. The learned potential PET-MAD searched for the face's reconstruction and the film's placing, and DFT relaxed the lowest that it found, with the ceramic's lower half held and the film's outer layers rigid. There is no dipole correction. Each material's crystal and surface energy, and an insulator's band edges, were calculated once beforehand, and aren't among this design's timed runs.", "check_against_measurements": {"summary": "The work of adhesion was compared with published wetting, mostly read at second hand (Samsonov 1973, Passerone 2006 and 2007, and others). Nearly all is of liquid drops, whose works were divided by 0.78, the median ratio of the liquids' measured tensions to the calculated surface energies. On 18 pairs, changes were 1.21 J/m² off, against 1.36 for predicting none. All 18 were calculated to wet fully, though 13 were measured at over 90°, perhaps on oxidised faces. Each value is then twice the metal's surface energy, whatever the substrate. With one disputed pair, Cu on TiB₂, the method is no better than predicting no change. The height is unchecked. Those pairs are all on TiB₂, ZrB₂ and HfB₂, so the other borides are unchecked, as are films of Sb, Bi and compounds.", "properties": {"work of adhesion": {"bar": "missed, with an error in a change of 1.21 J/m² where at most 0.45 was allowed, and 55% of signs right where 80% were needed", "least_change_taken_as_resolved": "1.3 J/m²"}}}, "warnings": ["To fit the cell, the film is strained by over 7% in one direction, far more than a thick film would hold. The work to part is that strained film's, while the metal's surface energy, which sets the contact angle and caps the work of adhesion, is the unstrained one.", "The film is perfectly ordered, and none of its elements is let gather at a face. Its contact angle is only formal."], "work_of_adhesion_J_per_m2": 3.65, "work_to_part_J_per_m2": 3.65, "work_to_part_before_sides_relax_J_per_m2": 5.02, "work_to_part_by_PET_MAD_J_per_m2": 3.04, "given_back_as_sides_relax_J_per_m2": {"film": 0.89, "ceramic": 0.48}, "contact_angle_degrees": 69, "metal_surface_energy_J_per_m2": 2.67, "ceramic_surface_energy_mean_of_both_faces_J_per_m2": 2.79, "first_layer_above_highest_ceramic_atom_angstrom": 1.31, "first_layer_to_nearest_ceramic_atom": {"Al–B": {"least_angstrom": 2.14, "mean_angstrom": 2.35, "film_atoms": 7, "film_atoms_near_the_least": 6, "near_means_within_angstrom": 0.35}, "Al–Os": {"least_angstrom": 2.33, "mean_angstrom": 2.66, "film_atoms": 7, "film_atoms_near_the_least": 4, "near_means_within_angstrom": 0.35}, "Co–B": {"least_angstrom": 1.93, "mean_angstrom": 2.07, "film_atoms": 7, "film_atoms_near_the_least": 6, "near_means_within_angstrom": 0.35}, "Co–Os": {"least_angstrom": 2.61, "mean_angstrom": 2.76, "film_atoms": 7, "film_atoms_near_the_least": 7, "near_means_within_angstrom": 0.35}}, "in_the_top_angstrom_of_a_cell_of_the_bare_face": "3 B and 2 Os", "area_angstrom2": 79.6, "film_principal_strains": [0.0744, -0.0571], "angle_as_laid_between_film_shortest_in_plane_bond_and_face_shortest_repeat_degrees": 16.7, "k_mesh": [3, 3, 1], "crystals": ["OsB₂ is indexed in Pmmn, with a = 2.871 Å, b = 4.674 Å, c = 4.071 Å, as DFT relaxed it. It started from the Crystallography Open Database's entry 1510804, which PET-MAD relaxed first.", "CoAl is indexed in Pm-3m, with a = 2.818 Å, as DFT relaxed it. It started from the Materials Project's entry mp-284, which PET-MAD relaxed first."], "structure_relaxed_by_PET_MAD": {"cell_angstrom": [[0.0, 8.143, 0.0], [-9.779, 0.0, 0.0], [0.0, 0.0, 26.24]], "elements": ["B", "B", "Os", "Os", "B", "B", "B", "B", "Os", "Os", "B", "B", "B", "B", "Os", "Os", "B", "B", "B", "B", "Os", "Os", "B", "B", "B", "B", "Os", "Os", "B", "B", "B", "B", "Os", "Os", "B", "B", "B", "B", "Os", "Os", "B", "B", "B", "B", "Os", "Os", "B", "B", "B", "B", "Os", "Os", "B", "B", "B", "B", "Os", "Os", "B", "B", "B", "B", "Os", "Os", "B", "B", "B", "B", "Os", "Os", "B", "B", "Al", "Al", "Al", "Al", "Al", "Al", "Al", "Co", "Co", "Co", "Co", "Co", "Co", "Co", "Al", "Al", "Al", "Al", "Al", "Al", "Al", "Co", "Co", "Co", "Co", "Co", "Co", "Co", "Al", "Al", "Al", "Al", "Al", "Al", "Al", "Co", "Co", "Co", "Co", "Co", "Co", "Co", "Al", "Al", "Al", "Al", "Al", "Al", "Al", "Co", "Co", "Co", "Co", "Co", "Co", "Co"], "positions_angstrom": [[-8.04, 1.546, 5.5], [-8.04, 5.618, 5.5], [-8.819, 3.547, 5.911], [-8.819, 7.618, 5.911], [-9.694, 1.563, 5.973], [-9.694, 5.635, 5.973], [-5.363, 2.614, 6.166], [-5.363, 6.686, 6.166], [-6.279, 0.652, 6.41], [-6.279, 4.723, 6.41], [-7.074, 2.638, 6.522], [-7.074, 6.71, 6.522], [-2.782, 1.532, 6.831], [-2.782, 5.604, 6.831], [-3.68, 3.487, 7.118], [-3.68, 7.558, 7.118], [-4.489, 1.491, 7.223], [-4.489, 5.562, 7.223], [-0.12, 2.639, 7.437], [-0.12, 6.71, 7.437], [-1.039, 0.646, 7.566], [-1.039, 4.717, 7.566], [-1.864, 2.638, 7.938], [-1.864, 6.709, 7.938], [-7.213, 1.48, 8.157], [-7.213, 5.552, 8.157], [-8.068, 3.457, 8.539], [-8.068, 7.528, 8.539], [-8.97, 1.489, 8.666], [-8.97, 5.56, 8.666], [-4.57, 2.6, 8.838], [-4.57, 6.672, 8.838], [-5.438, 0.633, 9.104], [-5.438, 4.704, 9.104], [-6.306, 2.6, 9.371], [-6.306, 6.672, 9.371], [-1.915, 1.471, 9.524], [-1.915, 5.542, 9.524], [-2.801, 3.427, 9.82], [-2.778, 7.498, 9.877], [-3.663, 1.465, 10.108], [-3.674, 5.538, 10.122], [-9.002, 2.589, 10.232], [-9.023, 6.666, 10.217], [-0.144, 0.617, 10.377], [-0.151, 4.686, 10.356], [-0.99, 2.578, 10.706], [-0.994, 6.657, 10.741], [-6.302, 1.46, 10.969], [-6.283, 5.552, 10.964], [-7.168, 3.414, 11.238], [-7.157, 7.517, 11.213], [-8.091, 1.448, 11.422], [-8.04, 5.53, 11.337], [-3.702, 2.547, 11.689], [-3.723, 6.609, 11.709], [-4.55, 0.559, 11.936], [-4.594, 4.641, 11.931], [-5.471, 2.542, 12.278], [-5.465, 6.688, 12.414], [-1.077, 1.426, 12.226], [-1.092, 5.522, 12.244], [-1.886, 3.473, 12.468], [-1.948, 7.475, 12.634], [-2.789, 1.465, 12.97], [-2.845, 5.436, 12.943], [-8.138, 2.494, 13.015], [-8.132, 6.596, 12.839], [-9.099, 0.469, 13.012], [-9.037, 4.616, 12.903], [-0.132, 2.542, 13.394], [-0.061, 6.536, 13.34], [-1.954, 11.021, 14.885], [-0.707, 7.698, 15.024], [-8.855, 12.118, 15.132], [-4.775, 10.009, 14.519], [-3.414, 6.577, 14.772], [-7.409, 9.145, 14.761], [-6.056, 13.627, 14.466], [-3.873, 12.414, 14.55], [-2.79, 8.808, 14.855], [-1.317, 13.468, 14.626], [-6.503, 11.453, 13.813], [-5.495, 7.703, 14.586], [0.074, 9.901, 15.187], [-8.3, 6.529, 14.8], [-2.707, 12.859, 16.734], [-1.395, 9.348, 16.872], [0.078, 5.882, 16.807], [-5.486, 11.749, 16.577], [-4.142, 8.228, 16.739], [-8.23, 10.531, 16.919], [-6.834, 7.115, 16.69], [-3.463, 10.557, 16.744], [-2.07, 7.012, 16.819], [-0.624, 11.688, 16.857], [-6.137, 9.429, 16.768], [-4.796, 5.9, 16.706], [-8.936, 8.197, 16.844], [-7.494, 12.95, 16.79], [-1.996, 11.126, 18.747], [-0.599, 7.636, 18.747], [-8.981, 12.289, 18.747], [-4.79, 9.963, 18.747], [-3.393, 6.473, 18.747], [-7.584, 8.8, 18.747], [-6.187, 13.452, 18.747], [-4.092, 12.289, 18.747], [-2.695, 8.8, 18.747], [-1.298, 13.452, 18.747], [-6.886, 11.126, 18.747], [-5.489, 7.636, 18.747], [0.099, 9.963, 18.747], [-8.283, 6.473, 18.747], [-2.695, 12.871, 20.74], [-1.298, 9.381, 20.74], [0.099, 5.891, 20.74], [-5.489, 11.708, 20.74], [-4.092, 8.218, 20.74], [-8.283, 10.544, 20.74], [-6.886, 7.055, 20.74], [-3.393, 10.544, 20.74], [-1.996, 7.055, 20.74], [-0.599, 11.708, 20.74], [-6.187, 9.381, 20.74], [-4.79, 5.891, 20.74], [-8.981, 8.218, 20.74], [-7.584, 12.871, 20.74]]}, "structure_relaxed_by_DFT": {"cell_angstrom": [[0.0, 8.143, 0.0], [-9.779, 0.0, 0.0], [0.0, 0.0, 26.24]], "elements": ["B", "B", "Os", "Os", "B", "B", "B", "B", "Os", "Os", "B", "B", "B", "B", "Os", "Os", "B", "B", "B", "B", "Os", "Os", "B", "B", "B", "B", "Os", "Os", "B", "B", "B", "B", "Os", "Os", "B", "B", "B", "B", "Os", "Os", "B", "B", "B", "B", "Os", "Os", "B", "B", "B", "B", "Os", "Os", "B", "B", "B", "B", "Os", "Os", "B", "B", "B", "B", "Os", "Os", "B", "B", "B", "B", "Os", "Os", "B", "B", "Al", "Al", "Al", "Al", "Al", "Al", "Al", "Co", "Co", "Co", "Co", "Co", "Co", "Co", "Al", "Al", "Al", "Al", "Al", "Al", "Al", "Co", "Co", "Co", "Co", "Co", "Co", "Co", "Al", "Al", "Al", "Al", "Al", "Al", "Al", "Co", "Co", "Co", "Co", "Co", "Co", "Co", "Al", "Al", "Al", "Al", "Al", "Al", "Al", "Co", "Co", "Co", "Co", "Co", "Co", "Co"], "positions_angstrom": [[-8.04, 1.546, 5.5], [-8.04, 5.618, 5.5], [-8.819, 3.547, 5.911], [-8.819, 7.618, 5.911], [-9.694, 1.563, 5.973], [-9.694, 5.635, 5.973], [-5.363, 2.614, 6.166], [-5.363, 6.686, 6.166], [-6.279, 0.652, 6.41], [-6.279, 4.723, 6.41], [-7.074, 2.638, 6.522], [-7.074, 6.71, 6.522], [-2.782, 1.532, 6.831], [-2.782, 5.604, 6.831], [-3.68, 3.487, 7.118], [-3.68, 7.558, 7.118], [-4.489, 1.491, 7.223], [-4.489, 5.562, 7.223], [-0.12, 2.639, 7.437], [-0.12, 6.71, 7.437], [-1.039, 0.646, 7.566], [-1.039, 4.717, 7.566], [-1.864, 2.638, 7.938], [-1.864, 6.709, 7.938], [-7.213, 1.48, 8.157], [-7.213, 5.552, 8.157], [-8.068, 3.457, 8.539], [-8.068, 7.528, 8.539], [-8.97, 1.489, 8.666], [-8.97, 5.56, 8.666], [-4.57, 2.6, 8.838], [-4.57, 6.672, 8.838], [-5.438, 0.633, 9.104], [-5.438, 4.704, 9.104], [-6.306, 2.6, 9.371], [-6.306, 6.672, 9.371], [-1.915, 1.471, 9.524], [-1.915, 5.542, 9.524], [-2.796, 3.435, 9.814], [-2.775, 7.514, 9.888], [-3.664, 1.476, 10.112], [-3.674, 5.544, 10.115], [-9.0, 2.58, 10.219], [-9.034, 6.654, 10.203], [-0.148, 0.614, 10.35], [-0.174, 4.674, 10.323], [-0.992, 2.568, 10.693], [-1.002, 6.656, 10.737], [-6.303, 1.475, 10.97], [-6.289, 5.572, 10.948], [-7.166, 3.44, 11.25], [-7.155, 7.556, 11.212], [-8.078, 1.474, 11.427], [-8.039, 5.552, 11.312], [-3.724, 2.561, 11.696], [-3.739, 6.611, 11.72], [-4.558, 0.552, 11.93], [-4.617, 4.657, 11.891], [-5.476, 2.557, 12.303], [-5.454, 6.708, 12.431], [-1.095, 1.425, 12.212], [-1.112, 5.526, 12.253], [-1.884, 3.484, 12.432], [-1.963, 7.495, 12.635], [-2.802, 1.472, 12.964], [-2.869, 5.423, 12.943], [-8.155, 2.482, 13.062], [-8.13, 6.594, 12.82], [-9.119, 0.453, 12.963], [-9.043, 4.613, 12.851], [-0.162, 2.532, 13.382], [-0.058, 6.518, 13.353], [-1.929, 11.029, 14.855], [-0.702, 7.717, 15.0], [-8.86, 12.139, 15.087], [-4.771, 10.005, 14.528], [-3.433, 6.595, 14.758], [-7.441, 9.105, 14.748], [-6.052, 13.613, 14.462], [-3.846, 12.425, 14.496], [-2.787, 8.822, 14.82], [-1.354, 13.513, 14.572], [-6.523, 11.413, 13.89], [-5.508, 7.7, 14.503], [0.085, 9.906, 15.14], [-8.29, 6.561, 14.77], [-2.705, 12.872, 16.692], [-1.384, 9.369, 16.838], [0.08, 5.902, 16.764], [-5.486, 11.769, 16.533], [-4.14, 8.246, 16.708], [-8.218, 10.549, 16.872], [-6.812, 7.14, 16.646], [-3.458, 10.577, 16.7], [-2.07, 7.025, 16.778], [-0.612, 11.714, 16.815], [-6.125, 9.456, 16.706], [-4.786, 5.912, 16.674], [-8.924, 8.207, 16.807], [-7.497, 12.983, 16.74], [-1.992, 11.146, 18.713], [-0.595, 7.656, 18.713], [-8.977, 12.309, 18.713], [-4.786, 9.982, 18.713], [-3.389, 6.493, 18.713], [-7.58, 8.819, 18.713], [-6.183, 13.472, 18.713], [-4.087, 12.309, 18.713], [-2.69, 8.819, 18.713], [-1.293, 13.472, 18.713], [-6.881, 11.146, 18.713], [-5.484, 7.656, 18.713], [0.104, 9.982, 18.713], [-8.278, 6.493, 18.713], [-2.69, 12.891, 20.705], [-1.293, 9.401, 20.705], [0.104, 5.911, 20.705], [-5.484, 11.727, 20.705], [-4.087, 8.238, 20.705], [-8.278, 10.564, 20.705], [-6.881, 7.074, 20.705], [-3.389, 10.564, 20.705], [-1.992, 7.074, 20.705], [-0.595, 11.727, 20.705], [-6.183, 9.401, 20.705], [-4.786, 5.911, 20.705], [-8.977, 8.238, 20.705], [-7.58, 12.891, 20.705]]}, "run_times": ["search of a film's placings with PET-MAD (128 atoms): 135 s on 16 vCPUs (AMD EPYC).", "r²SCAN+rVV10 relaxation of a slab, 5 runs (56 to 128 atoms): 68 to 796 s each on 16 vCPUs (Intel Xeon)."]}